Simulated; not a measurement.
{"fragment": "Al(dmap)Cl", "formula": "AlC5H12NOCl", "abbreviations": {"dmap": "1-dimethylamino-2-propoxide, C5H12NO"}, "face": "η₂-CuAl(001)", "about": "Part of a network of reactions for the thermal atomic layer deposition of CuAl on itself. The slab was cut from the crystal at rev-vdW-DF2's lattice (a = 12.064, b = 4.085, c = 6.914 Å), and is 11.3 Å thick, with its lowest 70% of atoms held and Al and Cu outermost. That cell is monoclinic, with β = 124.9°. In rev-vdW-DF2 it had the lowest surface energy of 43 endings of 6 low-index faces that aren't polar, each in its smallest cell, at chemical potentials midway between those of the film's equilibria with its two neighbouring solids. In rev-vdW-DF2's tests of this slab with Cl, CO and an adatom, a finer k-mesh than the energies' moved an energy of adsorption by up to 0.02 eV (1.6%), a wider cell (where the site was the same) by 0.01 eV (1.1%), and more held layers by 0.05 eV (3.6%), where the percentages are of those energies' mean size. The film is taken to be this form of the crystal, though it may grow in another, or be amorphous.", "method": "Plane-wave PAW DFT. rev-vdW-DF2 made the structures and vibrations, from starts that learned potentials proposed, and r²SCAN+rVV10, optB88-vdW and RPBE are single points on those structures. optB88-vdW is close kin to rev-vdW-DF2, so their agreement shows little, and RPBE has no dispersion, so it binds large fragments too weakly. A star marks what is adsorbed. Each fragment is alone in its cell on a clean face, where a film that grows is crowded and rough. Energies are electronic, with no zero-point energy unless they say so. The slab is Al60Cu55, with its lowest 80 atoms held, in a cell of 1.23 nm² by 30 Å, with a dipole correction. Its k-mesh is 2×2 shifted for structures and 3×3 shifted for energies, which are extrapolated from a Gaussian smearing of 0.2 eV. Each energy had a search for lower electronic states. rev-vdW-DF2's also tested for a magnet, and the other methods have spin only where it found one. Free molecules and solids were relaxed in rev-vdW-DF2 too, in cells and meshes of their own, and each method has one cutoff for them and the slab. Atoms count as bonded within 1.22 times the sum of their covalent radii plus 0.1 Å, and hollows of different stacking aren't told apart. Wavenumbers are with the slab held still, so by the reduced mass the stretch of a bond to one of its atoms is too low, by up to about half where that atom is much the lighter.", "search": "The learned potential PET-MAD relaxed 112 starts, which were made by docking it at random sites. It then tried 96 changes to the lowest. Another learned potential relaxed 144 more starts. DFT relaxed 5 of the proposed structures.", "known_errors": ["Against 9 binding energies of H, O and small molecules on Ru, Rh and Ir, derived from measurements, the mean absolute error was 0.33 eV (29% of the mean size) in rev-vdW-DF2, 0.49 (43%) in r²SCAN+rVV10, 0.33 (29%) in optB88-vdW and 0.29 (25%) in RPBE. In rev-vdW-DF2, all of them were too strong. RPBE's error is mostly that of NH₃ and two alkanes, which it binds too weakly or not at all. In rev-vdW-DF2, 7 differences between them of over 0.2 eV (0.61 on average) were 25% off, and 100% had the right sign. So rev-vdW-DF2 missed our pass mark (0.2 eV and 25%, with differences under 50% off and 85% right in sign). Trends between faces are barely tested. No measured case had a halogen, a precursor or a large ligand, or was on Mo or a compound.", "In all 26 whole reactions that were checked against tabulated enthalpies (of metal halides, carbonyls and RuO₄), all four methods put the way from the gaseous precursor to the film too far uphill, by a mean 1.6 to 1.9 eV a molecule (47% to 57% of the mean size). Their spread doesn't show this error, and how it's shared among the steps is unknown.", "A random 75 early fragments were searched again, about three times as hard and from another seed. In rev-vdW-DF2 that found a state over 0.1 eV lower (3% of a mean formation energy) in 6 of them, by at most 0.8 eV. The larger ones among them had had about 50 to 65 starts on PET-MAD, where later ones have 112."], "first_starts_that_became_something_else_on_PET-MAD": {"Al(dmap)* + Cl*": 4}, "formation_energy_eV": {"reaction": "Al(solid) + 5 CH4(g) + H2O(g) + NH3(g) + HCl(g) → Al(dmap)Cl* + 7 H2(g)", "rev-vdW-DF2": 0.1, "r²SCAN+rVV10": 0.47, "optB88-vdW": -0.34, "RPBE": 2.83, "range": "3.17 eV, 339% of their mean size (0.81 eV without RPBE)", "signs": "differ"}, "in_rev-vdW-DF2": {"bonded": "Al to 2 Al; O to 1 Al; Cl to 1 Al", "bonds_to_the_slab_Å": {"Al1–Al(s)": [2.47, 3.06], "O8–Al(s)": [1.92], "Cl21–Al(s)": [2.65]}, "own_bonds_Å": {"C2–C6": 1.52, "Al1–O8": 1.85, "C6–O8": 1.45, "C6–C9": 1.53, "Al1–N12": 2.09, "C9–N12": 1.49, "N12–C13": 1.48, "N12–C17": 1.49, "Al1–Cl21": 2.26}, "bader_charge_e": -0.73, "bader_charges_e": {"Al1": 1.13, "C2": 0.01, "C6": 0.47, "O8": -1.44, "C9": 0.29, "N12": -1.12, "C13": 0.3, "C17": 0.27, "Cl21": -0.88}, "work_function_eV": {"clean": 4.09, "with_it": 2.58}, "largest_move_of_a_slab_atom_Å": 0.31, "poses_and_their_eV_above_it_on_the_structures_mesh": [["Al to 2 Al; O to 1 Al; Cl to 1 Al", 0.0], ["Al to 2 Al and 1 Cu; O to 1 Al", 0.1], ["Al to 2 Al and 2 Cu; O to 1 Al; Cl to 1 Al", 0.12], ["Al to 3 Al and 2 Cu; O to 1 Al; Cl to 1 Al", 0.12]], "structure_Å": "Al1 0.00 0.00 1.91; C2 3.78 0.50 3.39; H3 4.50 0.49 2.55; H4 3.48 1.54 3.57; H5 4.29 0.10 4.28; C6 2.57 -0.36 3.06; H7 2.90 -1.39 2.80; O8 1.84 0.16 1.92; C9 1.58 -0.38 4.22; H10 1.98 -0.97 5.07; H11 1.41 0.66 4.56; N12 0.27 -0.92 3.78; C13 -0.79 -0.63 4.77; H14 -1.75 -0.96 4.37; H15 -0.58 -1.17 5.72; H16 -0.83 0.45 4.96; C17 0.34 -2.38 3.56; H18 1.07 -2.62 2.77; H19 0.63 -2.89 4.50; H20 -0.64 -2.75 3.22; Cl21 -0.98 1.92 2.57; Al(s) 2.43 0.42 0.10; Al(s) -1.01 -1.31 0.08; Al(s) -1.09 2.51 -0.01"}, "run_times": ["a search for a fragment's poses with the learned potential PET-MAD (136 atoms): 1,044 s on 16 vCPUs (AMD EPYC).", "relaxations with a learned potential, and not DFT (136 atoms): 30 s on one shared H100.", "rev-vdW-DF2 relaxation of a slab, 6 runs (115 to 136 atoms): 109 to 1,176 s each on 16 vCPUs (AMD EPYC, Intel Xeon).", "rev-vdW-DF2 single point on a slab, with a search for lower electronic states, 3 runs (115 to 136 atoms): 36 to 731 s each on 16 vCPUs (AMD EPYC, Intel Xeon).", "r²SCAN+rVV10 single point on a slab, with a search for lower electronic states, 2 runs (115 to 136 atoms): 228 to 318 s each on 16 vCPUs (AMD EPYC).", "optB88-vdW single point on a slab, with a search for lower electronic states, 2 runs (115 to 136 atoms): 112 to 135 s each on 16 vCPUs (Intel Xeon).", "RPBE single point on a slab, with a search for lower electronic states, 2 runs (115 to 136 atoms): 61 to 85 s each on 16 vCPUs (AMD EPYC).", "rev-vdW-DF2 force constants of an adsorbate by finite differences in the DFT code, 4 runs (136 atoms): 671 to 995 s each on 16 vCPUs (AMD EPYC)."]}